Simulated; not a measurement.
{"material": "amorphous SiO₂/largely crystalline HfO₂ with an oxide layer of 75% Eu and 25% La", "family": "dipole layers between amorphous silica and largely crystalline hafnia", "design": {"dopant": "Eu", "codopant": "La", "share": 25}, "added_cations_1e14_per_cm2": {"Eu": 5.44, "La": 1.81}, "method": "Learned potentials made this structure. NEP89 quenched the two films, and PET-MAD relaxed them, and then, with every mass set to 25 u, melted the middle of the stack at 5000 K, held it at 3200 K for 4.5 ps, cooled it to 1400 K in 9 ps and then to 100 K, and relaxed it. r²SCAN in VASP at 420 eV (PAW, Γ point, dipole correction) then relaxed it for up to 12 steps, towards 0.12 eV/Å. Atoms tagged 0 stayed where the potentials put them, and those tagged 2 moved as one body. A threshold shift is the vacuum step of a blank, which is the same stack with a layer of HfO₂, less this stack's. The learned potential is poor for open 4f shells, so it melted Y in place of Eu, and only the DFT relaxation tells the two apart. There Eu is trivalent, with its 4f electrons held in the core, so their levels are left out of the gap. Our DFT code has no PAW file of Eu, Gd or Yb with 4f in the core, so VASP calculated these cells. The undoped ones are our DFT code's.", "check_against_measurements": "This method missed its check: for six elements, differences between mean shifts were 0.32 V off, where 0.25 was allowed and predicting no change gives 0.44. That supports a large change's direction, and not its size. The other quantities are unchecked. No measured shift was compared for Eu.", "limits": "There is no silicon channel, gate metal or fixed charge, and the layer was put at the interface by hand. The potentials have no explicit long-range electrostatics. PET-MAD's energies favour large dipoles more than r²SCAN's do, so it probably exaggerates differences between layers. The slab's free faces can set its gap. The melt's height is fixed by an assumed volume for each oxide, which the added thickness mostly repeats.", "note": "This is one small glass. Its step scatters from glass to glass by 0.6 to 1.2 V, depending on the layer, so only the mean of many is a prediction. A state's shares are of its weight inside VASP's PAW spheres, and another division would give other shares.", "zero_of_the_shifts": "The blank only adds HfO₂ to HfO₂, which should shift nothing, yet its vacuum step lies 0.26 ± 0.05 V from that of the stack with no layer, for an unknown cause. So the zero of these shifts is unsure by about that much, and those from the blank were mostly more negative than the measured ones.", "threshold_shift_of_all_cells_V": {"mean": -0.453, "standard_error": 0.068, "cells": 128, "mean_from_the_stack_with_no_layer": -0.188}, "r2SCAN": {"vacuum_step_hafnia_less_silica_eV": -1.994, "slab_gap_eV": 3.822, "highest_filled_state_shares": {"O": 0.88, "Si": 0.01, "Hf": 0.05, "Eu": 0.06, "La": 0.0}, "lowest_empty_state_shares": {"O": 0.14, "Si": 0.0, "Hf": 0.86, "Eu": 0.0, "La": 0.0}, "threshold_shift_V": 0.892, "largest_force_left_eV_per_angstrom": 0.198, "dopants": {"Eu": {"effective_coordination_number": 5.16, "oxygen_bond_angstrom": 2.284, "share_of_its_oxygens_on_Si": 0.44, "share_of_its_oxygens_on_Hf": 0.48}, "La": {"effective_coordination_number": 4.99, "oxygen_bond_angstrom": 2.428, "share_of_its_oxygens_on_Si": 0.36, "share_of_its_oxygens_on_Hf": 0.55}}, "Si_O_Si_bridges": 43, "oxygens_on_one_Si": 10, "O_O_bonds": 0}, "structure_from_the_learned_potentials": {"cell_angstrom": [10.5, 10.5, 29.0], "elements": "O Si O Si O O Si Si O Si O Si O O O O Si O O O O Si Si O O O Si O O O O O Si O O O O Si O O O O Si O O Si Si Si O O O Si O O Si O O O O O O Si Si O O O O O Si Si Si Si O O O O O Hf O Hf O Hf O O O O Hf O O O Hf O O O Hf Hf O O O O O Hf O O O Hf O O O O O Hf Hf Hf Hf Hf Hf O O Hf O O O O Hf Hf O Hf O O Hf O Hf O O O O Hf Hf Hf O O O O O Eu O O O Eu O Eu La O O O Eu Eu Eu La O O O O", "tags": "11000111100000111010100001100110101010001001010000001100100111111111110012121112111122121221121111122122122212211212212221221212222211112212121111111111111111111111", "positions_angstrom": [[0.906, 9.171, 12.503], [8.232, 3.584, 12.848], [5.775, 4.204, 5.338], [0.482, 7.724, 5.981], [7.397, 4.171, 7.348], [2.905, 3.94, 9.819], [5.804, 0.856, 9.887], [4.442, 7.401, 11.471], [6.722, 3.716, 13.522], [7.151, 4.893, 5.901], [1.87, 5.605, 8.216], [2.647, 4.184, 8.227], [4.549, 8.046, 6.239], [10.038, 4.964, 7.213], [6.608, 2.206, 9.329], [4.572, 3.795, 11.843], [6.599, 6.437, 9.511], [0.224, 9.252, 5.437], [7.676, 7.653, 9.448], [6.677, 8.81, 7.352], [5.53, 0.99, 11.433], [1.114, 0.074, 5.889], [10.056, 5.0, 5.581], [2.691, 8.866, 8.142], [0.391, 0.531, 7.258], [9.773, 3.446, 10.124], [3.16, 4.46, 11.348], [0.072, 7.45, 7.557], [1.223, 1.496, 5.108], [10.1, 5.919, 9.71], [0.261, 1.276, 11.85], [8.544, 4.627, 5.077], [3.269, 9.653, 9.475], [0.797, 4.043, 5.101], [2.433, 0.675, 12.956], [3.434, 2.932, 5.392], [6.856, 10.137, 9.659], [5.918, 7.465, 6.87], [4.088, 4.281, 7.491], [10.306, 6.548, 5.099], [3.324, 6.164, 11.632], [8.363, 1.619, 7.443], [0.286, 5.98, 8.237], [7.558, 5.135, 9.707], [2.669, 10.062, 5.943], [1.068, 8.585, 14.059], [9.507, 0.617, 8.065], [7.537, 9.067, 8.698], [5.611, 6.534, 8.162], [2.092, 7.518, 5.929], [8.942, 9.605, 8.17], [4.738, 3.371, 6.295], [8.38, 2.251, 11.881], [9.67, 0.993, 9.623], [7.131, 2.637, 7.832], [1.788, 3.089, 7.354], [0.355, 7.112, 14.162], [5.706, 2.26, 7.065], [6.842, 6.506, 5.933], [8.821, 7.832, 16.11], [4.39, 0.31, 9.15], [9.638, 1.994, 10.866], [5.013, 3.71, 13.428], [5.705, 6.608, 10.835], [1.935, 4.167, 12.34], [3.918, 8.49, 10.39], [4.768, 8.272, 12.804], [2.054, 10.325, 10.36], [1.43, 0.079, 11.847], [9.028, 4.882, 10.377], [1.808, 2.898, 5.717], [3.081, 8.616, 6.577], [7.025, 0.218, 18.168], [2.015, 9.03, 23.919], [7.58, 3.035, 18.194], [5.515, 9.028, 23.915], [9.006, 5.422, 20.224], [2.054, 9.385, 18.593], [9.072, 1.356, 16.027], [3.766, 2.63, 23.481], [6.821, 5.673, 18.23], [3.944, 1.456, 19.824], [3.733, 5.346, 18.143], [6.218, 8.255, 16.992], [3.768, 4.1, 22.09], [7.267, 4.098, 22.099], [5.396, 4.104, 18.454], [2.024, 6.587, 23.864], [0.682, 8.058, 17.891], [0.265, 4.103, 22.102], [7.264, 2.626, 23.486], [2.594, 8.03, 14.434], [5.49, 0.155, 20.24], [9.014, 6.586, 23.87], [3.694, 6.685, 19.725], [0.143, 1.377, 19.786], [3.665, 8.174, 18.177], [5.644, 7.984, 19.831], [2.097, 2.515, 16.183], [2.019, 3.778, 23.911], [7.269, 1.373, 21.9], [5.441, 9.389, 18.418], [3.773, 6.628, 21.905], [0.257, 1.377, 21.904], [0.367, 5.476, 18.264], [5.518, 5.217, 22.387], [0.263, 9.348, 22.105], [7.268, 6.626, 21.908], [9.065, 2.678, 20.111], [3.764, 9.348, 22.098], [9.013, 3.777, 23.919], [9.256, 4.131, 18.675], [2.029, 4.072, 17.565], [3.766, 7.879, 23.492], [7.328, 6.628, 16.452], [0.265, 7.881, 23.499], [9.015, 5.218, 22.395], [2.074, 0.457, 20.21], [5.516, 1.334, 23.851], [7.265, 7.878, 23.495], [3.764, 1.373, 21.899], [9.027, 0.19, 20.172], [7.267, 9.345, 22.101], [5.516, 6.584, 23.865], [0.298, 6.909, 19.714], [0.264, 2.63, 23.489], [3.823, 0.226, 18.15], [5.516, 10.462, 22.382], [0.267, 6.629, 21.913], [9.013, 9.029, 23.923], [2.014, 10.465, 22.388], [5.512, 3.776, 23.912], [7.253, 6.794, 19.864], [5.624, 2.672, 19.889], [9.18, 3.334, 14.132], [8.874, 7.794, 19.314], [2.013, 1.338, 23.856], [9.013, 10.466, 22.389], [7.362, 1.523, 19.709], [2.018, 5.219, 22.389], [3.506, 2.879, 18.483], [9.011, 1.335, 23.862], [2.021, 5.588, 20.265], [5.389, 5.43, 20.272], [0.526, 9.751, 15.069], [4.707, 8.019, 15.073], [8.71, 4.89, 11.982], [8.78, 4.949, 16.632], [5.556, 3.238, 16.637], [7.719, 3.05, 15.871], [4.217, 4.88, 14.182], [4.109, 1.666, 16.17], [9.119, 9.796, 17.217], [1.942, 8.141, 20.133], [6.238, 6.485, 14.954], [1.676, 5.137, 15.912], [0.048, 6.545, 16.29], [4.522, 0.224, 13.078], [2.227, 5.7, 13.846], [0.437, 1.643, 14.684], [0.541, 0.229, 18.174], [4.704, 10.209, 15.237], [4.681, 2.243, 14.077], [0.494, 3.0, 18.522]]}, "structure_after_r2SCAN": {"cell_angstrom": [10.5, 10.5, 29.0], "elements": "O Si O Si O O Si Si O Si O Si O O O O Si O O O O Si Si O O O Si O O O O O Si O O O O Si O O O O Si O O Si Si Si O O O Si O O Si O O O O O O Si Si O O O O O Si Si Si Si O O O O O Hf O Hf O Hf O O O O Hf O O O Hf O O O Hf Hf O O O O O Hf O O O Hf O O O O O Hf Hf Hf Hf Hf Hf O O Hf O O O O Hf Hf O Hf O O Hf O Hf O O O O Hf Hf Hf O O O O O Eu O O O Eu O Eu La O O O Eu Eu Eu La O O O O", "tags": "11000111100000111010100001100110101010001001010000001100100111111111110012121112111122121221121111122122122212211212212221221212222211112212121111111111111111111111", "positions_angstrom": [[0.856, 9.188, 12.418], [8.259, 3.586, 12.809], [5.775, 4.204, 5.338], [0.482, 7.724, 5.981], [7.397, 4.171, 7.348], [2.932, 3.868, 9.782], [5.812, 0.856, 9.876], [4.437, 7.342, 11.439], [6.749, 3.721, 13.462], [7.151, 4.893, 5.901], [1.87, 5.605, 8.216], [2.647, 4.184, 8.227], [4.549, 8.046, 6.239], [10.038, 4.964, 7.213], [6.61, 2.21, 9.328], [4.629, 3.765, 11.781], [6.614, 6.424, 9.497], [0.224, 9.252, 5.437], [7.677, 7.65, 9.444], [6.677, 8.81, 7.352], [5.53, 0.982, 11.422], [1.114, 0.074, 5.889], [10.056, 5.0, 5.581], [2.691, 8.866, 8.142], [0.391, 0.531, 7.258], [9.795, 3.459, 10.095], [3.204, 4.39, 11.289], [0.072, 7.45, 7.557], [1.223, 1.496, 5.108], [10.119, 5.937, 9.717], [0.279, 1.307, 11.826], [8.544, 4.627, 5.077], [3.291, 9.653, 9.465], [0.797, 4.043, 5.101], [2.402, 0.643, 12.995], [3.434, 2.932, 5.392], [6.864, 10.136, 9.662], [5.918, 7.465, 6.87], [4.088, 4.281, 7.491], [10.306, 6.548, 5.099], [3.322, 6.099, 11.525], [8.363, 1.619, 7.443], [0.286, 5.98, 8.237], [7.582, 5.128, 9.698], [2.669, 10.062, 5.943], [0.988, 8.559, 13.95], [9.507, 0.617, 8.065], [7.537, 9.067, 8.698], [5.611, 6.534, 8.162], [2.092, 7.518, 5.929], [8.942, 9.605, 8.17], [4.738, 3.371, 6.295], [8.386, 2.26, 11.834], [9.688, 0.992, 9.618], [7.131, 2.637, 7.832], [1.788, 3.089, 7.354], [0.284, 7.079, 13.985], [5.706, 2.26, 7.065], [6.842, 6.506, 5.933], [8.783, 7.843, 15.994], [4.414, 0.298, 9.121], [9.658, 2.01, 10.836], [5.049, 3.668, 13.369], [5.72, 6.583, 10.819], [1.972, 4.052, 12.255], [3.937, 8.506, 10.417], [4.734, 8.12, 12.832], [2.107, 10.357, 10.367], [1.427, 0.102, 11.825], [9.053, 4.895, 10.365], [1.808, 2.898, 5.717], [3.081, 8.616, 6.577], [6.947, 0.255, 18.068], [1.99, 9.018, 23.797], [7.532, 3.07, 18.164], [5.49, 9.016, 23.792], [8.977, 5.41, 20.13], [2.033, 9.38, 18.521], [9.032, 1.324, 16.016], [3.741, 2.619, 23.359], [6.788, 5.658, 18.152], [3.915, 1.445, 19.726], [3.719, 5.354, 18.064], [6.277, 8.194, 17.014], [3.743, 4.088, 21.968], [7.243, 4.087, 21.977], [5.373, 4.108, 18.393], [1.999, 6.575, 23.741], [0.669, 8.046, 17.848], [0.24, 4.091, 21.98], [7.24, 2.614, 23.363], [2.503, 8.043, 14.387], [5.448, 0.135, 20.14], [8.99, 6.574, 23.748], [3.677, 6.686, 19.621], [0.117, 1.356, 19.68], [3.641, 8.166, 18.059], [5.612, 7.977, 19.739], [2.03, 2.5, 16.14], [1.994, 3.767, 23.788], [7.244, 1.362, 21.777], [5.412, 9.386, 18.333], [3.749, 6.617, 21.782], [0.233, 1.365, 21.782], [0.365, 5.451, 18.205], [5.493, 5.206, 22.265], [0.238, 9.337, 21.983], [7.243, 6.615, 21.786], [9.048, 2.654, 20.011], [3.739, 9.336, 21.976], [8.988, 3.766, 23.796], [9.256, 4.116, 18.607], [2.008, 4.062, 17.511], [3.742, 7.868, 23.369], [7.363, 6.585, 16.394], [0.24, 7.87, 23.376], [8.99, 5.207, 22.272], [2.044, 0.43, 20.117], [5.492, 1.323, 23.729], [7.241, 7.867, 23.373], [3.739, 1.362, 21.777], [8.988, 0.184, 20.059], [7.243, 9.334, 21.978], [5.492, 6.572, 23.742], [0.291, 6.893, 19.62], [0.239, 2.619, 23.367], [3.781, 0.208, 18.085], [5.492, 10.45, 22.26], [0.243, 6.617, 21.791], [8.988, 9.018, 23.801], [1.989, 10.454, 22.265], [5.488, 3.765, 23.789], [7.219, 6.79, 19.752], [5.583, 2.646, 19.8], [9.216, 3.308, 14.081], [8.849, 7.755, 19.195], [1.989, 1.327, 23.733], [8.989, 10.454, 22.266], [7.329, 1.536, 19.613], [1.994, 5.207, 22.266], [3.47, 2.88, 18.419], [8.987, 1.324, 23.74], [2.013, 5.565, 20.164], [5.365, 5.423, 20.178], [0.426, 9.674, 15.008], [4.615, 7.877, 15.158], [8.754, 4.898, 11.971], [8.797, 4.945, 16.598], [5.506, 3.271, 16.589], [7.676, 3.046, 15.814], [4.215, 4.82, 14.121], [4.09, 1.654, 16.105], [9.038, 9.763, 17.171], [1.945, 8.116, 20.042], [6.247, 6.388, 14.94], [1.725, 5.135, 15.868], [0.072, 6.588, 16.198], [4.518, 0.067, 13.04], [2.172, 5.639, 13.729], [0.401, 1.569, 14.682], [0.517, 0.198, 18.09], [4.733, 10.109, 15.272], [4.77, 2.179, 14.001], [0.488, 2.985, 18.47]]}, "run_times": ["melt and quench of 2 cells with the learned potential PET-MAD, 64 runs (164 atoms): 1,841 to 7,386 s each on 4 vCPUs (AMD EPYC, Intel Xeon).", "r²SCAN relaxation in VASP, 128 runs (164 atoms): 1,684 to 7,032 s each on 16 vCPUs (AMD EPYC, Intel Xeon).", "HSE06 single point in VASP, 4 runs (164 atoms): 1,469 to 5,395 s each on 16 vCPUs (AMD EPYC, Intel Xeon)."]}